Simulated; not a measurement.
{"formula": "LiBaB3S6", "space_group": "Cc", "property": "spin–orbit splittings at the band edges", "method": {"name": "r²SCAN with spin–orbit coupling", "program": "dft", "known_error": "In our tests on 11 semiconductors with no atom heavier than tellurium, r²SCAN's split-off energies were typically 5% under the measured ones (in Carrier and Wei, arXiv:cond-mat/0403409), while its gaps are usually too narrow, and its spin splittings have had only one test against measurement (Sakano et al., arXiv:1205.3005)."}, "notes": ["The bands, and so the gap, were made self-consistent with spin–orbit coupling, with no atom moved.", "Coordinates of k are in the reciprocal axes of the conventional cell.", "The remaining notes are on the crystal's structure and ground state.", "The gap in r²SCAN is typically 20 to 30% too narrow, by our tests."], "values": {"r²SCAN_gap_without_the_coupling_eV": 3.14, "r²SCAN_gap_with_the_coupling_eV": 3.13, "valence_top_at": "near k = (0, 0.67, 0)", "conduction_bottom_at": "near k = (0.54, 0.33, −0.23)", "valence_spin_splitting_meV": 12, "conduction_spin_splitting_meV": 2}, "structure": {"cell": {"a": 15.182, "b": 8.879, "c": 8.284, "beta": 117.45}, "sites": [["Li", "4a", 0, 0.1007, 0], ["Ba", "4a", 0.1577, 0.379, 0.4544], ["B", "4a", 0.1973, 0.042, 0.8814], ["B", "4a", 0.3281, 0.315, 0.9048], ["B", "4a", 0.417, 0.0003, 0.98], ["S", "4a", 0.0209, 0.3819, 0.0247], ["S", "4a", 0.0822, 0.0375, 0.3443], ["S", "4a", 0.2061, 0.2466, 0.8654], ["S", "4a", 0.2982, 0.0888, 0.4245], ["S", "4a", 0.3279, 0.4921, 0.3475], ["S", "4a", 0.4404, 0.202, 0.9879]], "relaxed_in": "r²SCAN", "starting_structure": "a measured one from the Crystallography Open Database"}, "ground_state": {"method": "r²SCAN", "program": "dft", "energy_above_hull_meV_per_atom": 0, "magnetic_order": "none"}, "notes_on_the_results": {"notes": ["Without the coupling, neither edge is a threefold level that lies clear of the other bands, so no split-off energy is given.", "Spins at the valence edge: the band's two branches lie 12 meV apart, with their spins roughly along [1 0 3]. The edge is a valley away from the k-points at which time reversal makes them meet, so it has no linear coefficient.", "Spins at the conduction edge: the band's two branches lie 2.0 meV apart. The edge is a valley away from the k-points at which time reversal makes them meet, so it has no linear coefficient."]}, "run_times": {"this_property": ["r²SCAN+SOC single point with band energies (22 atoms, 24 k-points, with a search for the band edges over many further k-points): 1.8 min on 16 vCPUs (AMD EPYC)."]}}